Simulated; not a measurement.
{"material": "amorphous B₂O₃ on GaAs", "family": "amorphous insulators on silicon, germanium and other cubic channels", "design": {"channel": "GaAs", "host": "B", "guest": null, "share": 0.1, "nitrogen": 0}, "what": "one periodic stack of amorphous B₂O₃ and GaAs(001), with two interfaces", "formula": "Ga48As40B66O111", "method": "A stack is periodic, with two abrupt interfaces on GaAs(001), and has no native oxide, interlayer, hydrogen or fixed charge. Both of the channel's faces end in Ga. The insulator has just enough extra anions to take the electrons of the faces' cut bonds. The insulator was melted and quenched between the faces by the learned potential PET-MAD, with every mass set to 25 u, under restraints that keep the channel whole, its back bonds free of anions, the anions apart and the film unpolarised. Then r²SCAN relaxed it for up to about eight steps at one k-point, with the channel's inner planes held, and lined up the two sides by the potentials at their atoms. The insulator's edges are medians over 6 cells of the glass alone, which PET-MAD quenched and r²SCAN relaxed. They are from PBE0 with 1/ε∞ of exact exchange, in one snapshot of PET-MAD's zero-point and 300 K vibrations. The channel's edges are HSE06's at r²SCAN's lattice, with the valence edge raised as spin–orbit coupling raises r²SCAN's. The code is our DFT code, but for the channel's lattice and spin–orbit shift and the glass's ε∞, which are VASP's.", "check_against_measurements": {"summary": "This method failed its check, against internal photoemission from one group on 12 channels and photoemission from seven groups on silicon. Between channels, a change in the insulator's conduction edge over the channel's valence edge was 0.68 eV off (root mean square), where 0.5 was allowed and predicting no change gives 0.70. A change of insulator was 0.69 eV off for electrons, against 0.64, and 0.87 for holes, against 0.92. Without silica, both were about twice as far off as predicting no change. Against internal photoemission, the conduction edges of insulators other than silica lay 0.5 eV too low on silicon, on average, and 0.5 eV too high on germanium. Barriers for holes were 0.7 eV too high on average, and Al₂O₃'s and HfO₂'s on silicon 0.9 to 2.3 eV too high. Nine of the alloy channels weren't compared, SiGe among them. The channel's gap, which the barrier for electrons subtracts, is unchecked, as are the density, the permittivity and the bonds.", "properties": {}}, "caveats": ["The potential feels no long-range field, and it sets where the ions near the interface end up, and so the interface's dipole. Melting eight pairs again in r²SCAN moved their mean barriers by up to 0.7 eV, and the standard errors leave that out.", "A stack has a gap if r²SCAN gives it over 0.3 eV at its one k-point. The others are averaged in, and the mean is unsound if they are the majority.", "By our own rule, a cell is partly crystallised if its cations' strongest Bragg peak is over half a perfect crystal's. Glassy ones have 0.15 to 0.4 of it, and some lie between.", "The hybrid's gaps of these glasses can miss those of real films by about 2 eV either way. Silica's is 9.9 eV against a measured 8.9 (Afanas'ev and Stesmans, 2000)."], "this_stack": {"electron_barrier_ev": 4.17, "hole_barrier_ev": 4.982, "r2scan_gap_at_one_k_point_ev": 1.764}, "mean_of_all_stacks": {"electron_barrier_ev": 3.927, "hole_barrier_ev": 5.225, "percent_with_a_gap": 100.0}, "partly_crystallised": false, "strongest_bragg_peak_of_the_cations": 0.266, "mean_atom_of_the_channel_faces": {"bonds_to_insulator_anions": 2.0, "bonds_to_insulator_cations": 0.062, "bonds_along_the_face": 0.0, "share_with_under_four_bonds": 0.062}, "largest_force_left_ev_angstrom": 0.47, "quench_ps": 13.8, "structure_from_learned_potential": {"lattice_angstrom": [[11.336, 0.0, 0.0], [0.0, 11.336, 0.0], [0.0, 0.0, 35.589]], "sites_fractional": [["Ga", 0.9856, 0.9845, 0.3983], ["Ga", 0.2545, 0.2608, 0.3966], ["Ga", 0.0153, 0.5017, 0.3881], ["Ga", 0.2068, 0.7027, 0.3872], ["Ga", 0.5077, 0.007, 0.3962], ["Ga", 0.7933, 0.2857, 0.399], ["Ga", 0.5157, 0.5235, 0.4063], ["Ga", 0.7661, 0.7611, 0.3948], ["As", 0.1322, 0.3698, 0.352], ["As", 0.3705, 0.1227, 0.3595], ["As", 0.1212, 0.8745, 0.3579], ["As", 0.3821, 0.6208, 0.3592], ["As", 0.6289, 0.3833, 0.3649], ["As", 0.8817, 0.13, 0.3593], ["As", 0.6255, 0.8747, 0.357], ["As", 0.8742, 0.6244, 0.3559], ["Ga", 0.0008, 0.2484, 0.3166], ["Ga", 0.2505, 0.9994, 0.3186], ["Ga", 0.9989, 0.7506, 0.3172], ["Ga", 0.2554, 0.502, 0.3169], ["Ga", 0.501, 0.251, 0.3215], ["Ga", 0.7499, 0.0034, 0.3191], ["Ga", 0.4998, 0.751, 0.3185], ["Ga", 0.7454, 0.4987, 0.319], ["As", 0.125, 0.125, 0.2787], ["As", 0.375, 0.375, 0.2787], ["As", 0.125, 0.625, 0.2787], ["As", 0.375, 0.875, 0.2787], ["As", 0.625, 0.125, 0.2787], ["As", 0.875, 0.375, 0.2787], ["As", 0.625, 0.625, 0.2787], ["As", 0.875, 0.875, 0.2787], ["Ga", 0.0, 0.0, 0.2389], ["Ga", 0.25, 0.25, 0.2389], ["Ga", 0.0, 0.5, 0.2389], ["Ga", 0.25, 0.75, 0.2389], ["Ga", 0.5, 0.0, 0.2389], ["Ga", 0.75, 0.25, 0.2389], ["Ga", 0.5, 0.5, 0.2389], ["Ga", 0.75, 0.75, 0.2389], ["As", 0.125, 0.375, 0.1991], ["As", 0.375, 0.125, 0.1991], ["As", 0.125, 0.875, 0.1991], ["As", 0.375, 0.625, 0.1991], ["As", 0.625, 0.375, 0.1991], ["As", 0.875, 0.125, 0.1991], ["As", 0.625, 0.875, 0.1991], ["As", 0.875, 0.625, 0.1991], ["Ga", 0.0, 0.25, 0.1593], ["Ga", 0.25, 0.0, 0.1593], ["Ga", 0.0, 0.75, 0.1593], ["Ga", 0.25, 0.5, 0.1593], ["Ga", 0.5, 0.25, 0.1593], ["Ga", 0.75, 0.0, 0.1593], ["Ga", 0.5, 0.75, 0.1593], ["Ga", 0.75, 0.5, 0.1593], ["As", 0.125, 0.125, 0.1195], ["As", 0.375, 0.375, 0.1195], ["As", 0.125, 0.625, 0.1195], ["As", 0.375, 0.875, 0.1195], ["As", 0.625, 0.125, 0.1195], ["As", 0.875, 0.375, 0.1195], ["As", 0.625, 0.625, 0.1195], ["As", 0.875, 0.875, 0.1195], ["Ga", 0.0036, 0.0004, 0.0784], ["Ga", 0.2518, 0.2466, 0.0781], ["Ga", 0.0027, 0.5011, 0.0794], ["Ga", 0.2479, 0.7502, 0.0794], ["Ga", 0.5011, 0.0007, 0.079], ["Ga", 0.748, 0.2482, 0.0789], ["Ga", 0.5027, 0.5004, 0.0781], ["Ga", 0.7513, 0.7456, 0.0769], ["As", 0.1228, 0.3722, 0.0412], ["As", 0.3803, 0.1238, 0.0386], ["As", 0.1272, 0.8737, 0.0399], ["As", 0.3751, 0.6292, 0.0407], ["As", 0.6291, 0.3754, 0.0383], ["As", 0.8797, 0.1301, 0.0403], ["As", 0.6235, 0.8771, 0.039], ["As", 0.8834, 0.6217, 0.0381], ["Ga", 0.9654, 0.2909, 0.9991], ["Ga", 0.2673, 0.9821, 0.9991], ["Ga", 0.9848, 0.7726, 0.9976], ["Ga", 0.2493, 0.4979, 0.0034], ["Ga", 0.5183, 0.2368, 0.9982], ["Ga", 0.7759, 0.9843, 0.0029], ["Ga", 0.4719, 0.7781, 0.0002], ["Ga", 0.802, 0.4535, 0.0017], ["O", 0.391, 0.9578, 0.5793], ["O", 0.7742, 0.8972, 0.7186], ["B", 0.2038, 0.7276, 0.8906], ["O", 0.3274, 0.3602, 0.7258], ["B", 0.1308, 0.1612, 0.9505], ["O", 0.0515, 0.0355, 0.6398], ["O", 0.2068, 0.6503, 0.9196], ["O", 0.3428, 0.2281, 0.8744], ["O", 0.2459, 0.9633, 0.4497], ["O", 0.0963, 0.6341, 0.7484], ["O", 0.8145, 0.6285, 0.6735], ["O", 0.5198, 0.8072, 0.5965], ["O", 0.0206, 0.5359, 0.8731], ["B", 0.1299, 0.9671, 0.4623], ["B", 0.4029, 0.8456, 0.5926], ["O", 0.5678, 0.1899, 0.7149], ["O", 0.2998, 0.036, 0.8918], ["O", 0.741, 0.9919, 0.457], ["O", 0.0233, 0.6534, 0.6863], ["O", 0.7738, 0.1979, 0.4468], ["B", 0.0727, 0.6089, 0.8475], ["B", 0.5689, 0.3706, 0.779], ["O", 0.1282, 0.7471, 0.5707], ["B", 0.9384, 0.4738, 0.6067], ["B", 0.1083, 0.6802, 0.713], ["O", 0.1393, 0.2081, 0.6144], ["O", 0.8436, 0.4522, 0.4771], ["O", 0.6704, 0.6662, 0.8177], ["B", 0.2217, 0.7035, 0.5904], ["O", 0.5578, 0.0422, 0.8175], ["O", 0.8504, 0.2222, 0.508], ["B", 0.5221, 0.1757, 0.7501], ["B", 0.5611, 0.7625, 0.5639], ["O", 0.1963, 0.0191, 0.5924], ["O", 0.3668, 0.8418, 0.489], ["B", 0.0696, 0.874, 0.8151], ["B", 0.3531, 0.4282, 0.4451], ["O", 0.8604, 0.8623, 0.9869], ["B", 0.5104, 0.4615, 0.8405], ["O", 0.6712, 0.7008, 0.8826], ["B", 0.2213, 0.9459, 0.8915], ["O", 0.6248, 0.883, 0.8546], ["B", 0.7816, 0.1639, 0.6637], ["O", 0.907, 0.366, 0.6216], ["B", 0.7835, 0.5851, 0.6398], ["B", 0.1556, 0.4955, 0.605], ["O", 0.7198, 0.5364, 0.9615], ["O", 0.5374, 0.1289, 0.5374], ["O", 0.9725, 0.8622, 0.5453], ["B", 0.9389, 0.4114, 0.4574], ["B", 0.5455, 0.4589, 0.7148], ["O", 0.7353, 0.7775, 0.4481], ["O", 0.0446, 0.4956, 0.5902], ["O", 0.1516, 0.2621, 0.436], ["O", 0.9171, 0.3917, 0.4188], ["O", 0.6516, 0.0772, 0.8758], ["O", 0.0496, 0.5922, 0.8104], ["B", 0.0367, 0.8242, 0.5753], ["O", 0.7402, 0.8689, 0.9117], ["B", 0.3705, 0.3441, 0.8794], ["O", 0.6026, 0.4308, 0.7475], ["O", 0.1946, 0.4076, 0.6283], ["B", 0.7092, 0.087, 0.4378], ["O", 0.2093, 0.2603, 0.6746], ["B", 0.9982, 0.9569, 0.8761], ["O", 0.7745, 0.0379, 0.9478], ["O", 0.6456, 0.5191, 0.569], ["O", 0.8759, 0.7167, 0.7286], ["O", 0.0509, 0.7452, 0.9518], ["B", 0.453, 0.3595, 0.6158], ["O", 0.6464, 0.2656, 0.4947], ["O", 0.5827, 0.4284, 0.812], ["O", 0.3706, 0.878, 0.9789], ["O", 0.2506, 0.8622, 0.7553], ["B", 0.0617, 0.6748, 0.7825], ["O", 0.7792, 0.5858, 0.5225], ["O", 0.2613, 0.833, 0.8917], ["B", 0.6283, 0.6377, 0.8525], ["O", 0.251, 0.4248, 0.4661], ["O", 0.9007, 0.9959, 0.8957], ["O", 0.3595, 0.4092, 0.9805], ["O", 0.8712, 0.8804, 0.4158], ["O", 0.9982, 0.8523, 0.6107], ["B", 0.8278, 0.4799, 0.5144], ["O", 0.6748, 0.7244, 0.5591], ["B", 0.7016, 0.1376, 0.9498], ["B", 0.8278, 0.9598, 0.6907], ["O", 0.8532, 0.167, 0.6328], ["B", 0.9364, 0.4546, 0.8673], ["B", 0.6074, 0.2733, 0.6908], ["O", 0.0465, 0.4017, 0.4729], ["O", 0.6931, 0.758, 0.7587], ["O", 0.8966, 0.2207, 0.572], ["O", 0.4642, 0.2606, 0.9508], ["B", 0.9861, 0.9335, 0.6383], ["B", 0.1533, 0.3589, 0.458], ["B", 0.1822, 0.2923, 0.6376], ["B", 0.4184, 0.1676, 0.5354], ["O", 0.9449, 0.3318, 0.8638], ["O", 0.45, 0.9406, 0.4378], ["O", 0.5435, 0.5573, 0.8612], ["B", 0.5503, 0.2246, 0.5131], ["O", 0.4386, 0.5099, 0.451], ["O", 0.3138, 0.7723, 0.6016], ["B", 0.7572, 0.2297, 0.4851], ["O", 0.6504, 0.1447, 0.9837], ["B", 0.272, 0.91, 0.7899], ["B", 0.6409, 0.615, 0.9617], ["O", 0.4063, 0.262, 0.6169], ["O", 0.5416, 0.7343, 0.4729], ["B", 0.6294, 0.6882, 0.7826], ["O", 0.3801, 0.9421, 0.8029], ["B", 0.6072, 0.5159, 0.6053], ["O", 0.2321, 0.5854, 0.5984], ["B", 0.6094, 0.0011, 0.849], ["B", 0.1324, 0.6579, 0.9502], ["B", 0.2776, 0.1545, 0.8966], ["O", 0.4002, 0.7442, 0.7264], ["O", 0.0517, 0.0291, 0.4414], ["O", 0.5209, 0.6502, 0.7712], ["O", 0.4097, 0.4015, 0.848], ["B", 0.288, 0.783, 0.729], ["O", 0.1664, 0.0667, 0.9708], ["O", 0.1783, 0.9278, 0.814], ["O", 0.3642, 0.401, 0.9131], ["O", 0.9068, 0.9081, 0.6666], ["O", 0.5295, 0.2575, 0.7781], ["O", 0.789, 0.0739, 0.6884], ["B", 0.6955, 0.1854, 0.8838], ["O", 0.6272, 0.1073, 0.4118], ["O", 0.666, 0.5616, 0.6347], ["O", 0.1028, 0.9712, 0.8931], ["O", 0.138, 0.5785, 0.9785], ["O", 0.1113, 0.6064, 0.4124], ["O", 0.2051, 0.7432, 0.7032], ["B", 0.7031, 0.6107, 0.5513], ["B", 0.4684, 0.0174, 0.7929], ["B", 0.8154, 0.8879, 0.4547], ["O", 0.1474, 0.6986, 0.8574], ["B", 0.1297, 0.0868, 0.6159], ["O", 0.7006, 0.2524, 0.6673], ["O", 0.5538, 0.3815, 0.6855], ["B", 0.2708, 0.3148, 0.7005], ["O", 0.0386, 0.7911, 0.7891], ["B", 0.6286, 0.7176, 0.4487], ["B", 0.8867, 0.2544, 0.6093], ["O", 0.8885, 0.8709, 0.4854], ["O", 0.8548, 0.4022, 0.5425], ["O", 0.4785, 0.7532, 0.5356], ["O", 0.5599, 0.6911, 0.9635], ["O", 0.8642, 0.5671, 0.6115], ["O", 0.4991, 0.463, 0.6114], ["O", 0.3169, 0.1261, 0.549], ["B", 0.9068, 0.6666, 0.6953], ["B", 0.6808, 0.8196, 0.8824], ["O", 0.7387, 0.2608, 0.8574], ["O", 0.4691, 0.0701, 0.7583], ["O", 0.032, 0.2252, 0.9585], ["O", 0.6249, 0.6436, 0.4178], ["O", 0.0969, 0.9104, 0.4946], ["B", 0.7812, 0.7891, 0.7354], ["B", 0.3923, 0.3562, 0.9479], ["B", 0.8222, 0.3444, 0.8616], ["B", 0.4725, 0.6527, 0.7357], ["B", 0.8682, 0.2823, 0.5413], ["B", 0.8085, 0.9644, 0.9171], ["O", 0.6996, 0.2169, 0.9211], ["O", 0.1951, 0.2009, 0.9198], ["O", 0.4345, 0.2651, 0.511], ["O", 0.4928, 0.5663, 0.7097], ["B", 0.3539, 0.9163, 0.4587], ["O", 0.8129, 0.4674, 0.8642], ["B", 0.9852, 0.8819, 0.5075], ["O", 0.9858, 0.9112, 0.8406], ["B", 0.4646, 0.7781, 0.4986], ["B", 0.3012, 0.0347, 0.5741], ["O", 0.3705, 0.3593, 0.4134]]}, "structure_after_r2scan": {"lattice_angstrom": [[11.336, 0.0, 0.0], [0.0, 11.336, 0.0], [0.0, 0.0, 35.589]], "sites_fractional": [["Ga", 0.9883, 0.9814, 0.3972], ["Ga", 0.2526, 0.2607, 0.3976], ["Ga", 0.0171, 0.5123, 0.3894], ["Ga", 0.2043, 0.7235, 0.393], ["Ga", 0.4999, 0.9853, 0.3961], ["Ga", 0.7973, 0.2965, 0.4005], ["Ga", 0.5131, 0.5306, 0.4056], ["Ga", 0.7591, 0.7643, 0.3939], ["As", 0.1315, 0.3745, 0.3538], ["As", 0.3679, 0.1172, 0.3616], ["As", 0.1161, 0.8737, 0.3545], ["As", 0.3757, 0.6312, 0.3612], ["As", 0.6286, 0.3855, 0.3657], ["As", 0.8826, 0.1348, 0.3617], ["As", 0.6269, 0.8758, 0.3546], ["As", 0.871, 0.6255, 0.3565], ["Ga", 0.0021, 0.2507, 0.3175], ["Ga", 0.2497, 0.9994, 0.3183], ["Ga", 0.9956, 0.747, 0.3164], ["Ga", 0.2568, 0.5052, 0.3182], ["Ga", 0.4998, 0.2489, 0.3228], ["Ga", 0.7538, 0.0075, 0.3191], ["Ga", 0.4978, 0.7493, 0.3182], ["Ga", 0.745, 0.4974, 0.319], ["As", 0.125, 0.125, 0.2787], ["As", 0.375, 0.375, 0.2787], ["As", 0.125, 0.625, 0.2787], ["As", 0.375, 0.875, 0.2787], ["As", 0.625, 0.125, 0.2787], ["As", 0.875, 0.375, 0.2787], ["As", 0.625, 0.625, 0.2787], ["As", 0.875, 0.875, 0.2787], ["Ga", 0.0, 0.0, 0.2389], ["Ga", 0.25, 0.25, 0.2389], ["Ga", 0.0, 0.5, 0.2389], ["Ga", 0.25, 0.75, 0.2389], ["Ga", 0.5, 0.0, 0.2389], ["Ga", 0.75, 0.25, 0.2389], ["Ga", 0.5, 0.5, 0.2389], ["Ga", 0.75, 0.75, 0.2389], ["As", 0.125, 0.375, 0.1991], ["As", 0.375, 0.125, 0.1991], ["As", 0.125, 0.875, 0.1991], ["As", 0.375, 0.625, 0.1991], ["As", 0.625, 0.375, 0.1991], ["As", 0.875, 0.125, 0.1991], ["As", 0.625, 0.875, 0.1991], ["As", 0.875, 0.625, 0.1991], ["Ga", 0.0, 0.25, 0.1593], ["Ga", 0.25, 0.0, 0.1593], ["Ga", 0.0, 0.75, 0.1593], ["Ga", 0.25, 0.5, 0.1593], ["Ga", 0.5, 0.25, 0.1593], ["Ga", 0.75, 0.0, 0.1593], ["Ga", 0.5, 0.75, 0.1593], ["Ga", 0.75, 0.5, 0.1593], ["As", 0.125, 0.125, 0.1195], ["As", 0.375, 0.375, 0.1195], ["As", 0.125, 0.625, 0.1195], ["As", 0.375, 0.875, 0.1195], ["As", 0.625, 0.125, 0.1195], ["As", 0.875, 0.375, 0.1195], ["As", 0.625, 0.625, 0.1195], ["As", 0.875, 0.875, 0.1195], ["Ga", 0.9992, 0.0006, 0.0796], ["Ga", 0.2523, 0.2492, 0.0809], ["Ga", 0.0024, 0.4971, 0.0792], ["Ga", 0.2458, 0.7512, 0.0795], ["Ga", 0.502, 0.9998, 0.0805], ["Ga", 0.7503, 0.2509, 0.0791], ["Ga", 0.496, 0.5063, 0.0795], ["Ga", 0.7478, 0.7491, 0.0783], ["As", 0.132, 0.3708, 0.0408], ["As", 0.3785, 0.1256, 0.0423], ["As", 0.1183, 0.8739, 0.04], ["As", 0.3727, 0.6329, 0.0396], ["As", 0.6143, 0.3708, 0.0393], ["As", 0.875, 0.1242, 0.0384], ["As", 0.6173, 0.8757, 0.0386], ["As", 0.8862, 0.6316, 0.0381], ["Ga", 0.0309, 0.2219, 0.0038], ["Ga", 0.2549, 0.9967, 0.0045], ["Ga", 0.9802, 0.7818, 0.9947], ["Ga", 0.2506, 0.5025, 0.0013], ["Ga", 0.5045, 0.2304, 0.9986], ["Ga", 0.7619, 0.9812, 0.0012], ["Ga", 0.4544, 0.7929, 0.0001], ["Ga", 0.7371, 0.514, 0.0108], ["O", 0.3723, 0.9582, 0.5892], ["O", 0.73, 0.9166, 0.7125], ["B", 0.1963, 0.7092, 0.8923], ["O", 0.3087, 0.3162, 0.7363], ["B", 0.1337, 0.1826, 0.9481], ["O", 0.0059, 0.049, 0.635], ["O", 0.1994, 0.6349, 0.9223], ["O", 0.367, 0.1987, 0.8762], ["O", 0.2387, 0.8699, 0.4382], ["O", 0.0396, 0.6315, 0.7507], ["O", 0.7717, 0.6339, 0.6725], ["O", 0.4896, 0.7935, 0.6008], ["O", 0.031, 0.5007, 0.8741], ["B", 0.1336, 0.9132, 0.4564], ["B", 0.3769, 0.8419, 0.5993], ["O", 0.5207, 0.178, 0.7055], ["O", 0.3042, 0.0142, 0.8952], ["O", 0.7712, 0.0094, 0.4553], ["O", 0.9806, 0.6529, 0.6875], ["O", 0.7438, 0.2111, 0.446], ["B", 0.068, 0.5862, 0.8496], ["B", 0.5685, 0.3572, 0.7679], ["O", 0.1028, 0.7284, 0.5757], ["B", 0.9207, 0.4662, 0.6094], ["B", 0.0631, 0.6722, 0.7155], ["O", 0.1217, 0.2132, 0.6187], ["O", 0.8703, 0.5105, 0.4772], ["O", 0.6526, 0.6688, 0.8122], ["B", 0.1965, 0.6976, 0.5976], ["O", 0.5316, 0.0333, 0.8142], ["O", 0.8517, 0.2796, 0.4977], ["B", 0.5019, 0.1637, 0.7433], ["B", 0.5361, 0.7536, 0.5681], ["O", 0.1747, 0.0228, 0.5964], ["O", 0.3663, 0.7813, 0.483], ["B", 0.0468, 0.8607, 0.8218], ["B", 0.3549, 0.4274, 0.445], ["O", 0.8548, 0.8682, 0.9825], ["B", 0.5368, 0.4305, 0.8329], ["O", 0.6546, 0.693, 0.8775], ["B", 0.2191, 0.9294, 0.8949], ["O", 0.6053, 0.8769, 0.8513], ["B", 0.7198, 0.1636, 0.649], ["O", 0.8668, 0.36, 0.6176], ["B", 0.7613, 0.577, 0.6392], ["B", 0.1439, 0.4884, 0.6156], ["O", 0.6792, 0.5624, 0.9635], ["O", 0.5033, 0.0644, 0.5254], ["O", 0.9741, 0.8597, 0.5432], ["B", 0.9457, 0.4332, 0.4593], ["B", 0.496, 0.4446, 0.7073], ["O", 0.7202, 0.7995, 0.446], ["O", 0.0357, 0.4753, 0.5997], ["O", 0.1504, 0.2606, 0.4376], ["O", 0.9148, 0.4033, 0.4219], ["O", 0.6417, 0.0716, 0.8695], ["O", 0.0335, 0.5779, 0.8131], ["B", 0.0215, 0.8178, 0.5755], ["O", 0.7414, 0.8576, 0.9035], ["B", 0.4017, 0.3144, 0.8762], ["O", 0.5767, 0.4155, 0.7343], ["O", 0.1896, 0.403, 0.6389], ["B", 0.7001, 0.0874, 0.4391], ["O", 0.2095, 0.2366, 0.6781], ["B", 0.995, 0.9477, 0.8844], ["O", 0.7372, 0.021, 0.9447], ["O", 0.6499, 0.5207, 0.5633], ["O", 0.8335, 0.7386, 0.725], ["O", 0.0448, 0.7453, 0.9496], ["B", 0.4466, 0.3315, 0.6086], ["O", 0.6582, 0.2075, 0.5068], ["O", 0.5923, 0.421, 0.7992], ["O", 0.3534, 0.8964, 0.9804], ["O", 0.2103, 0.8474, 0.7574], ["B", 0.0276, 0.6661, 0.7868], ["O", 0.7902, 0.6228, 0.5263], ["O", 0.2527, 0.8151, 0.893], ["B", 0.6225, 0.6262, 0.8468], ["O", 0.2564, 0.4202, 0.4675], ["O", 0.9032, 0.9925, 0.9056], ["O", 0.3583, 0.4443, 0.9695], ["O", 0.8753, 0.8745, 0.4146], ["O", 0.9771, 0.8554, 0.6093], ["B", 0.8475, 0.524, 0.5145], ["O", 0.654, 0.7284, 0.5646], ["B", 0.6742, 0.1261, 0.9475], ["B", 0.7811, 0.9704, 0.6821], ["O", 0.7877, 0.1677, 0.6172], ["B", 0.9379, 0.4298, 0.8682], ["B", 0.5474, 0.2623, 0.68], ["O", 0.052, 0.408, 0.474], ["O", 0.6576, 0.7859, 0.7575], ["O", 0.8714, 0.2388, 0.5622], ["O", 0.4379, 0.2576, 0.9538], ["B", 0.9493, 0.9414, 0.6338], ["B", 0.1553, 0.3584, 0.4592], ["B", 0.1752, 0.2853, 0.6435], ["B", 0.4059, 0.1362, 0.5355], ["O", 0.9212, 0.3114, 0.8782], ["O", 0.4476, 0.8802, 0.4309], ["O", 0.5624, 0.5256, 0.8551], ["B", 0.5489, 0.1756, 0.5167], ["O", 0.4398, 0.5103, 0.4508], ["O", 0.2791, 0.7795, 0.6074], ["B", 0.7517, 0.2314, 0.4846], ["O", 0.6334, 0.1396, 0.9829], ["B", 0.2408, 0.9011, 0.7905], ["B", 0.6053, 0.644, 0.957], ["O", 0.3853, 0.2444, 0.6148], ["O", 0.5688, 0.7129, 0.4838], ["B", 0.6104, 0.6934, 0.7775], ["O", 0.3491, 0.9431, 0.7997], ["B", 0.6065, 0.492, 0.5977], ["O", 0.2136, 0.5844, 0.6101], ["B", 0.5904, 0.9946, 0.8447], ["B", 0.126, 0.6572, 0.9523], ["B", 0.2915, 0.1341, 0.8976], ["O", 0.3642, 0.73, 0.7336], ["O", 0.0752, 0.0011, 0.4393], ["O", 0.5192, 0.6317, 0.7626], ["O", 0.4569, 0.348, 0.8437], ["B", 0.2503, 0.7648, 0.7324], ["O", 0.1544, 0.1132, 0.9813], ["O", 0.1547, 0.9143, 0.8177], ["O", 0.3854, 0.3899, 0.9055], ["O", 0.8648, 0.9161, 0.6606], ["O", 0.5428, 0.2403, 0.7699], ["O", 0.7357, 0.0799, 0.6753], ["B", 0.6748, 0.1798, 0.8811], ["O", 0.6011, 0.087, 0.4199], ["O", 0.6519, 0.5316, 0.6306], ["O", 0.1035, 0.9633, 0.8991], ["O", 0.1308, 0.5935, 0.9844], ["O", 0.1107, 0.6155, 0.4144], ["O", 0.1703, 0.7196, 0.707], ["B", 0.7001, 0.6255, 0.5516], ["B", 0.4419, 0.0126, 0.7895], ["B", 0.8189, 0.8907, 0.4526], ["O", 0.1407, 0.6774, 0.8594], ["B", 0.1018, 0.0936, 0.6166], ["O", 0.6328, 0.2466, 0.653], ["O", 0.4862, 0.3683, 0.6776], ["B", 0.2616, 0.2814, 0.7074], ["O", 0.0056, 0.7798, 0.7967], ["B", 0.6303, 0.7191, 0.4515], ["B", 0.844, 0.2573, 0.5995], ["O", 0.8864, 0.8619, 0.4841], ["O", 0.8748, 0.4371, 0.5404], ["O", 0.4574, 0.7391, 0.5391], ["O", 0.5304, 0.7255, 0.9566], ["O", 0.8569, 0.5663, 0.6159], ["O", 0.5089, 0.4199, 0.5973], ["O", 0.3007, 0.1106, 0.5506], ["B", 0.8636, 0.6754, 0.694], ["B", 0.6682, 0.8127, 0.877], ["O", 0.7175, 0.2649, 0.8574], ["O", 0.444, 0.0638, 0.7546], ["O", 0.0393, 0.2541, 0.9533], ["O", 0.623, 0.648, 0.4201], ["O", 0.099, 0.8656, 0.4897], ["B", 0.7396, 0.812, 0.7313], ["B", 0.3901, 0.3634, 0.9434], ["B", 0.8111, 0.3359, 0.8621], ["B", 0.4396, 0.6361, 0.734], ["B", 0.869, 0.3188, 0.5342], ["B", 0.7965, 0.9544, 0.9165], ["O", 0.6686, 0.205, 0.9189], ["O", 0.2052, 0.1888, 0.9179], ["O", 0.4516, 0.247, 0.5248], ["O", 0.4329, 0.5477, 0.7078], ["B", 0.3538, 0.8454, 0.451], ["O", 0.8275, 0.4538, 0.8515], ["B", 0.9858, 0.8628, 0.5048], ["O", 0.9729, 0.8961, 0.8504], ["B", 0.4659, 0.7434, 0.5009], ["B", 0.2823, 0.0312, 0.5794], ["O", 0.3705, 0.3591, 0.4133]]}, "definitions": "The barrier for holes is the channel's valence edge less the insulator's, and that for electrons is the insulator's conduction edge less the channel's. By our own rule, the glass's valence edge passes over one filled level for every 20 anions, which in oxides usually puts it 0.2 to 0.7 eV under the highest, and with nitrogen can put it further. Its conduction edge passes over up to as many empty levels that are spread over fewer than ten atoms.", "run_times": ["r²SCAN and HSE06 on the channel's crystal in our DFT code (8 atoms): 46 s on 16 vCPUs (Intel Xeon).", "melt, quench and vibrations of the glass with PET-MAD, 6 runs (130 atoms): 1,594 to 1,760 s each on 4 vCPUs (Intel Xeon).", "r²SCAN relaxation of the glass in our DFT code, 6 runs (130 atoms): 505 to 1,236 s each on 16 vCPUs (AMD EPYC, Intel Xeon).", "levels of the glass in our DFT code, once with HSE06 and twice with dielectric-dependent PBE0, 6 runs (130 atoms): 222 to 370 s each on 16 vCPUs (AMD EPYC, Intel Xeon).", "melt and quench of the insulator on the channel with PET-MAD, 9 runs (265 atoms): 670 to 4,117 s each on 16 vCPUs (AMD EPYC, Intel Xeon).", "r²SCAN relaxation of the stack in our DFT code, 9 runs (265 atoms): 234 to 648 s each on 16 vCPUs (AMD EPYC, Intel Xeon).", "melt and quench of the insulator on the channel with PET-MAD, with no result as it passed its time limit: 21,604 s on 16 vCPUs (AMD EPYC)."]}